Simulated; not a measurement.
{"formula": "ScTi2O5", "space_group": "Cc", "property": "phonon spectrum", "method": {"name": "harmonic phonons by finite displacements in r²SCAN+U", "program": "The DFT code for the forces and phonopy 4.13 for the dynamical matrices, with our own scripts for the force constants, their interpolation and the sums", "known_error": "In our tests of r²SCAN on magnetic insulators, mostly with a U, the highest optical frequency at Γ, without any longitudinal shift, was typically 1% from the measured one and at worst 35% (17 crystals), and the entropy, which lacks the spins' part, up to 22% too low (4). Those tests had phonopy's usual interpolation, and not this one, which hasn't been tested against measurement. It's least sure for the softest sound waves, which it can make too stiff or too soft, and so for the displacements, above all in layers, chains or molecules."}, "notes": ["The force constants are from frozen waves at 6 distinct wavevectors, on a superlattice that is at least 10 Å across.", "The LO–TO splitting is from Born charges and ε∞ found by perturbation theory with PBEsol+U, on the crystal as relaxed in PBEsol+U, with a U of 4 eV on Ti, so the longitudinal modes and the highest frequency are less sure than the rest.", "The optical frequencies at Γ are without the shift of the longitudinal modes.", "The sums over the modes are given whether or not the crystal survives to each temperature, and leave out anharmonicity, thermal expansion and the spins' part.", "An instability between the calculated wavevectors could be missed, as could a weak one to a uniform strain.", "The Debye temperature is that of a Debye spectrum with the same mean frequency, and can lie far from the usual one, which rests on the sound waves.", "Wavevectors q are in the reciprocal axes of the conventional cell.", "The remaining notes are on the crystal's structure and ground state.", "r²SCAN+U can choose the wrong magnetic order, or give one to a crystal that really has none.", "A U can give moments to a compound with one d electron that really has none, as it does the metal SrVO₃, and VO₂, whose ions really pair.", "With a U, an order of the d orbitals can distort a crystal far more than it really does."], "caution": "Some of these results are doubtful; see the notes after them.", "structure": {"cell": {"a": 10.246, "b": 5.257, "c": 7.182, "beta": 111.27}, "sites": [["Sc", "4a", 0, 0.0037, 0], ["Ti", "4a", 0.1308, 0.4928, 0.2175], ["Ti", "4a", 0.3664, 0.0014, 0.7769], ["O", "4a", 0.0739, 0.3414, 0.9331], ["O", "4a", 0.1972, 0.1568, 0.6645], ["O", "4a", 0.3073, 0.3276, 0.3299], ["O", "4a", 0.4158, 0.1449, 0.0501], ["O", "4a", 0.493, 0.2875, 0.7489]], "relaxed_in": "r²SCAN+U (U = 1.4 eV on Ti)", "starting_structure": "a calculated one from the Alexandria database"}, "values": {"has_imaginary_modes": false, "highest_frequency_cm-1": 816, "optical_frequencies_at_gamma_cm-1": [168, 169, 173, 182, 196, 204, 207, 216, 247, 267, 275, 289, 292, 295, 302, 307, 321, 327, 342, 347, 357, 380, 383, 387, 398, 413, 419, 419, 436, 447, 458, 471, 480, 486, 493, 521, 533, 549, 558, 564, 597, 621, 650, 668, 725], "highest_longitudinal_frequency_at_gamma_cm-1": 816, "frequencies_at_zone_boundary_cm-1": {"q = (1, 0, 0)": [88, 132, 132, 142, 160, 165, 190, 203, 224, 229, 236, 248, 270, 271, 280, 282, 290, 295, 317, 327, 335, 351, 352, 362, 370, 377, 387, 387, 400, 401, 433, 444, 445, 459, 465, 487, 490, 501, 516, 547, 573, 583, 593, 599, 606, 669, 698, 745], "q = (0, 0, 1/2)": [104, 104, 113, 113, 178, 178, 199, 199, 208, 208, 238, 238, 264, 264, 281, 281, 302, 302, 312, 312, 349, 349, 362, 362, 383, 383, 401, 401, 418, 418, 428, 428, 454, 454, 475, 475, 509, 509, 524, 524, 566, 566, 604, 604, 650, 650, 722, 722], "q = (1/2, 1/2, 0)": [117, 129, 146, 151, 155, 165, 170, 197, 198, 223, 230, 237, 252, 256, 269, 285, 291, 310, 321, 328, 335, 349, 357, 367, 379, 390, 394, 400, 408, 416, 429, 432, 436, 457, 468, 470, 491, 504, 518, 541, 550, 553, 612, 619, 661, 670, 708, 727], "q = (1, 0, 1/2)": [129, 129, 140, 140, 182, 182, 201, 201, 208, 208, 247, 247, 272, 272, 280, 280, 296, 296, 326, 326, 334, 334, 368, 368, 378, 378, 391, 391, 414, 414, 429, 429, 448, 448, 470, 470, 489, 489, 516, 516, 570, 570, 597, 597, 649, 649, 728, 728], "q = (1/2, 1/2, 1/2)": [135, 140, 146, 155, 169, 174, 182, 193, 202, 227, 235, 240, 252, 259, 270, 276, 294, 312, 321, 332, 340, 349, 356, 363, 372, 388, 392, 398, 405, 418, 424, 429, 432, 444, 463, 476, 489, 509, 513, 533, 540, 562, 616, 627, 661, 670, 705, 730]}, "dispersion_cm-1": {"(ζ, 0, 0)": {"ζ = 0": [0, 0, 0, 168, 169, 173, 183, 196, 204, 207, 216, 247, 267, 277, 291, 292, 302, 307, 319, 321, 327, 347, 350, 369, 380, 387, 392, 412, 413, 419, 427, 447, 458, 458, 476, 486, 493, 507, 521, 549, 558, 564, 568, 597, 638, 650, 725, 816], "ζ = 1/2*": [62, 80, 141, 148, 151, 171, 194, 194, 202, 217, 222, 247, 261, 274, 286, 287, 292, 311, 316, 328, 332, 347, 351, 371, 377, 387, 390, 400, 402, 412, 427, 444, 444, 462, 470, 484, 491, 517, 518, 547, 558, 570, 581, 607, 625, 648, 712, 783], "ζ = 1": [88, 132, 132, 142, 160, 165, 190, 203, 224, 229, 236, 248, 270, 271, 280, 282, 290, 295, 317, 327, 335, 351, 352, 362, 370, 377, 387, 387, 400, 401, 433, 444, 445, 459, 465, 487, 490, 501, 516, 547, 573, 583, 593, 599, 606, 669, 698, 745]}, "(0, ζ, 0)": {"ζ = 0": [0, 0, 0, 168, 172, 174, 182, 196, 204, 209, 217, 248, 267, 275, 289, 295, 301, 307, 321, 323, 335, 342, 357, 367, 383, 384, 397, 398, 418, 419, 436, 446, 451, 471, 477, 480, 492, 521, 533, 545, 549, 565, 570, 621, 650, 668, 721, 755], "ζ = 1/2*": [116, 128, 142, 157, 159, 170, 177, 183, 198, 218, 226, 238, 246, 254, 265, 279, 303, 320, 322, 329, 339, 352, 357, 358, 373, 387, 398, 401, 404, 419, 427, 434, 450, 456, 460, 473, 491, 502, 518, 541, 546, 560, 611, 614, 670, 677, 704, 719], "ζ = 1": [88, 132, 132, 142, 160, 165, 190, 203, 224, 229, 236, 248, 270, 271, 280, 282, 290, 295, 317, 327, 335, 351, 352, 362, 370, 377, 387, 387, 400, 401, 433, 444, 445, 459, 465, 487, 490, 501, 516, 547, 573, 583, 593, 599, 606, 669, 698, 745]}, "(0, 0, ζ)": {"ζ = 0": [0, 0, 0, 169, 169, 173, 183, 204, 207, 208, 216, 247, 272, 275, 292, 294, 302, 307, 316, 321, 327, 347, 351, 362, 380, 387, 390, 410, 413, 419, 435, 447, 458, 471, 480, 486, 493, 521, 532, 547, 557, 558, 596, 597, 650, 651, 725, 741], "ζ = 1/4*": [55, 58, 103, 145, 155, 178, 188, 203, 206, 220, 232, 246, 262, 273, 274, 296, 298, 307, 316, 317, 334, 347, 359, 364, 378, 390, 391, 411, 412, 419, 431, 440, 450, 466, 477, 480, 498, 521, 524, 534, 561, 566, 600, 600, 650, 650, 722, 732], "ζ = 1/2": [104, 104, 113, 113, 178, 178, 199, 199, 208, 208, 238, 238, 264, 264, 281, 281, 302, 302, 312, 312, 349, 349, 362, 362, 383, 383, 401, 401, 418, 418, 428, 428, 454, 454, 475, 475, 509, 509, 524, 524, 566, 566, 604, 604, 650, 650, 722, 722]}}, "density_of_states": {"bin_width_cm-1": 50, "percent_of_modes": [0, 1, 6, 10, 9, 10, 10, 12, 12, 9, 7, 4, 4, 3, 4, 0, 0]}, "mean_frequency_cm-1": 377, "mean_frequency_by_element_cm-1": {"Sc": 272, "Ti": 300, "O": 428}, "debye_temperature_of_the_mean_frequency_K": 723, "widest_gap_cm-1": 0, "zero_point_energy_meV_per_atom": 70.1, "vibrational_free_energy_meV_per_atom": {"50 K": 70, "100 K": 69, "200 K": 63, "298 K": 50, "600 K": -26, "1000 K": -182}, "vibrational_entropy_J_per_K_mol_atoms": {"50 K": 0.4, "100 K": 2.7, "200 K": 9.6, "298 K": 16.2, "600 K": 31.1, "1000 K": 43.2}, "isochoric_heat_capacity_J_per_K_mol_atoms": {"50 K": 1.3, "100 K": 5.9, "200 K": 14.3, "298 K": 18.8, "600 K": 23.1, "1000 K": 24.2}, "isochoric_specific_heat_at_298_K_J_per_g_K": 0.68, "mean_on_site_force_constant_N_per_m": {"Sc": 234, "Ti": 314, "O": 195}, "rms_displacement_along_one_axis_at_298_K_Å": {"Sc": 0.067, "Ti": 0.063, "O": 0.074}, "rms_displacement_along_one_axis_at_0_K_Å": {"Sc": 0.041, "Ti": 0.039, "O": 0.054}, "rms_displacement_by_axis_at_298_K_Å": {"Sc": {"a": 0.073, "b": 0.059, "c": 0.068}, "Ti": {"a": 0.058, "b": 0.065, "c": 0.065}, "O": {"a": 0.074, "b": 0.07, "c": 0.078}}}, "ground_state": {"method": "r²SCAN+U", "program": "dft", "energy_above_hull_meV_per_atom": 18, "magnetic_order": "ferromagnetic"}, "notes_on_the_results": {"notes": ["For the interpolation, each force constant, apart from the dipoles' part, which is summed by Ewald's method, is shared among its pair's periodic images, with weights that fall as the seventh power of their distance, and the shares are then adjusted to meet Born and Huang's conditions of rotational invariance and zero stress. That leaves the modes at the superlattice's own wavevectors as they were calculated.", "The zone's boundary is listed only where a wave doubles the cell. The softest mode there has 44% of its kinetic energy on Ti, 33% on Sc and 23% on O, and moves the atoms mostly along c. Sc moves furthest.", "The spectrum has no gap wider than 6 cm⁻¹.", "The forces are those of its calculated ferromagnetic order at 0 K.", "Its d or f orbitals are ordered, and how its modes split depends on which of their states the search found.", "The dispersion's lines are in the reciprocal axes of the conventional cell, and run from Γ up to the wave that doubles the primitive cell. A point with * is interpolated, which is least sure for the lowest branches, and can make a real mode imaginary, or an imaginary one real. At ζ = 0 the longitudinal modes have their shift for that direction.", "The remaining notes are on the crystal's structure and ground state.", "The crystal's relaxation began in space group C2/c with 16 atoms in the primitive cell, and didn't keep that symmetry."]}, "run_times": {"this_property": ["r²SCAN+U single point, 217 runs (spin-polarised): from 57 s (16 atoms, 336 k-points) to 5.0 min (32 atoms, 168 k-points) on 16 vCPUs, summing to 9.3 h.", "PBEsol+U single point, 4 runs (16 atoms, spin-polarised): from 12 s (30 k-points, light settings) to 25 s (60 k-points) on 4 vCPUs (AMD EPYC), summing to 69 s.", "PBEsol+U single point (16 atoms, 245 k-points, spin-polarised): 23 s on 16 vCPUs (AMD EPYC).", "PBEsol+U search for the lowest filling of the orbitals, 2 runs (16 atoms, 15 k-points, spin-polarised, light settings): 10 to 45 s each on 4 vCPUs (AMD EPYC).", "PBEsol+U relaxation (16 atoms, 60 k-points, spin-polarised, 8 steps): 28 s on 16 vCPUs (AMD EPYC).", "PBEsol+U single point with band energies, 3 runs (16 atoms, 245 k-points, spin-polarised): from 21 s (bands at 15 k-points) to 28 s (bands at 107 k-points) on 16 vCPUs (AMD EPYC), summing to 71 s.", "PBEsol+U DFPT permittivity and Born charges with their ground state (16 atoms, 100 k-points, 120-point k-mesh for the field's response in a reduced basis, spin-polarised): 4.6 min on 16 vCPUs (AMD EPYC).", "phonopy, phonon spectrum and thermal properties from given force constants (16 atoms): 9 s on 4 vCPUs (AMD EPYC).", "phonopy, phonon spectrum and thermal properties from given force constants (16 atoms): 72 s on 1 vCPU (Intel Xeon).", "phonopy, phonon density of states from given force constants (16 atoms): 30 s on 1 vCPU (Intel Xeon).", "phonopy, phonon dispersion from given force constants (16 atoms): 1 s on 1 vCPU (Intel Xeon).", "Together these used 151 vCPU-hours."]}}